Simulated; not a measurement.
{"formula": "La4MnOSe6", "space_group": "P6_3mc", "property": "Raman spectrum", "method": {"name": "harmonic modes at Γ, from force constants by displacements in r²SCAN, and Born charges and Raman tensors by perturbation theory in PBEsol, with Placzek's formula for a powder's areas at 532 nm and 300 K, off resonance", "program": "The DFT code, with our own scripts for the modes, their symmetries and their areas", "known_error": "In our tests on 11 magnets with a gap, ten of them with a U, half of 62 measured Raman lines were met within 1.2%, and nine in ten within 3.8%."}, "notes": ["Strongest means of largest area. Widths aren't calculated, and a narrow line may stand taller.", "At third order the DFT code takes a magnet only in a GGA without a U, whose gap is usually far too narrow, and the response may then be several times too large. So the lines' areas, the permittivity and any longitudinal frequency are unsettled, and nothing that rests on them counts as a value.", "Only a few kinds of bond are examined in naming a mode's motion, so it may also stretch others.", "Scattering by magnons is left out.", "The remaining notes are on the crystal's structure and ground state.", "r²SCAN can choose the wrong magnetic order, or give one to a crystal that really has none."], "caution": "Some of these results are doubtful; see the notes after them.", "structure": {"cell": {"a": 9.814, "c": 7.114}, "sites": [["La", "2b", "1/3", "2/3", 0], ["La", "6c", 0.1999, 0.8001, 0.4524], ["Mn", "2a", 0, 0, 0.2789], ["O", "2b", "1/3", "2/3", 0.3362], ["Se", "6c", 0.1247, 0.8753, 0.0552], ["Se", "6c", 0.47, 0.53, 0.7373]], "relaxed_in": "r²SCAN", "starting_structure": "a measured one from the Crystallography Open Database"}, "values": {"lines_allowed_by_symmetry": 31, "strongest_line_cm-1": null, "strongest_line_percent_of_area": null, "strongest_line_efficiency_1e-9_per_cm_per_sr": null, "total_efficiency_1e-9_per_cm_per_sr": null, "lines": [{"frequency_cm-1": 29, "symmetry": "E2", "area_percent_of_strongest": null, "kinetic_energy_and_motion": "La 70%, Se 30%"}, {"frequency_cm-1": 57, "symmetry": "E1", "area_percent_of_strongest": null, "kinetic_energy_and_motion": "La 63%, Se 36%"}, {"frequency_cm-1": 68, "symmetry": "E2", "area_percent_of_strongest": null, "kinetic_energy_and_motion": "Se 47%, La 26%, Mn 26%"}, {"frequency_cm-1": 74, "symmetry": "A1", "area_percent_of_strongest": null, "kinetic_energy_and_motion": "Mn 59%, Se 28%"}, {"frequency_cm-1": 75, "symmetry": "E2", "area_percent_of_strongest": null, "kinetic_energy_and_motion": "La 65%, Se 31%"}, {"frequency_cm-1": 81, "symmetry": "E1", "area_percent_of_strongest": null, "kinetic_energy_and_motion": "Se 51%, La 29%, Mn 19%"}, {"frequency_cm-1": 85, "symmetry": "E1", "area_percent_of_strongest": null, "kinetic_energy_and_motion": "La 75%, Se 18%"}, {"frequency_cm-1": 89, "symmetry": "E2", "area_percent_of_strongest": null, "kinetic_energy_and_motion": "La 58%, Se 34%"}, {"frequency_cm-1": 104, "symmetry": "E2", "area_percent_of_strongest": null, "kinetic_energy_and_motion": "Se 60%, La 36%"}, {"frequency_cm-1": 112, "symmetry": "E1", "area_percent_of_strongest": null, "kinetic_energy_and_motion": "La 50%, Se 48%"}, {"frequency_cm-1": 116, "symmetry": "E2", "area_percent_of_strongest": null, "kinetic_energy_and_motion": "Se 89%"}, {"frequency_cm-1": 117, "symmetry": "E1", "area_percent_of_strongest": null, "kinetic_energy_and_motion": "La 51%, Se 49%"}, {"frequency_cm-1": 119, "symmetry": "A1", "area_percent_of_strongest": null, "kinetic_energy_and_motion": "Se 67%, Mn 24%"}, {"frequency_cm-1": 126, "symmetry": "A1", "area_percent_of_strongest": null, "kinetic_energy_and_motion": "Se 59%, La 39%"}, {"frequency_cm-1": 127, "symmetry": "E1", "area_percent_of_strongest": null, "kinetic_energy_and_motion": "Se 60%, La 39%"}, {"frequency_cm-1": 130, "symmetry": "A1", "area_percent_of_strongest": null, "kinetic_energy_and_motion": "Se 59%, La 41%"}, {"frequency_cm-1": 131, "symmetry": "E2", "area_percent_of_strongest": null, "kinetic_energy_and_motion": "Se 62%, La 36%"}, {"frequency_cm-1": 133, "symmetry": "E1", "area_percent_of_strongest": null, "kinetic_energy_and_motion": "Se 82%"}, {"frequency_cm-1": 134, "symmetry": "E2", "area_percent_of_strongest": null, "kinetic_energy_and_motion": "Se 64%, Mn 30%"}, {"frequency_cm-1": 146, "symmetry": "A1", "area_percent_of_strongest": null, "kinetic_energy_and_motion": "Se 57%, La 40%"}, {"frequency_cm-1": 151, "symmetry": "E2", "area_percent_of_strongest": null, "kinetic_energy_and_motion": "Se 60%, Mn 25%, La 15%"}, {"frequency_cm-1": 152, "symmetry": "E1", "area_percent_of_strongest": null, "kinetic_energy_and_motion": "Se 90%"}, {"frequency_cm-1": 157, "symmetry": "E2", "area_percent_of_strongest": null, "kinetic_energy_and_motion": "Se 48%, La 47%"}, {"frequency_cm-1": 166, "symmetry": "A1", "area_percent_of_strongest": null, "kinetic_energy_and_motion": "Se 74%, La 19%"}, {"frequency_cm-1": 171, "symmetry": "E1", "area_percent_of_strongest": null, "kinetic_energy_and_motion": "Se 71%"}, {"frequency_cm-1": 171, "symmetry": "E2", "area_percent_of_strongest": null, "kinetic_energy_and_motion": "Se 73%, La 25%"}, {"frequency_cm-1": 181, "symmetry": "E1", "area_percent_of_strongest": null, "kinetic_energy_and_motion": "Se 48%, Mn 37%"}, {"frequency_cm-1": 194, "symmetry": "A1", "area_percent_of_strongest": null, "kinetic_energy_and_motion": "La 87%"}, {"frequency_cm-1": 328, "symmetry": "A1", "area_percent_of_strongest": null, "kinetic_energy_and_motion": "O 98%; stretches La–O"}, {"frequency_cm-1": 339, "symmetry": "E1", "area_percent_of_strongest": null, "kinetic_energy_and_motion": "O 95%; stretches La–O"}, {"frequency_cm-1": 345, "symmetry": "E2", "area_percent_of_strongest": null, "kinetic_energy_and_motion": "O 95%; stretches La–O"}], "optical_modes_by_where_symmetry_allows_them": {"Raman": "12E2", "Raman and infrared": "8A1 + 11E1", "neither Raman nor infrared": "3A2 + 9B1 + 3B2"}, "mean_electronic_permittivity_in_PBEsol": null}, "ground_state": {"method": "r²SCAN", "program": "dft", "energy_above_hull_meV_per_atom": 5, "magnetic_order": "antiferromagnetic"}, "notes_on_the_results": {"notes": ["Its lines under 50 cm⁻¹ aren't counted among the strongest, in the shares or in the efficiencies. They lie close to the laser's own line, and their areas go nearly as the inverse square of an unsure frequency. As calculated, and in percent of the strongest line above 50 cm⁻¹, the area is 2 at 29 cm⁻¹.", "By the unsettled areas, the line of largest area above 50 cm⁻¹, at 119 cm⁻¹ and of symmetry A1, has an efficiency of 2415 × 10⁻⁹ per cm and steradian, and 30% of the area of all the transverse lines above 50 cm⁻¹. Together, they have 8151 × 10⁻⁹ per cm and steradian.", "In the vibration at 119 cm⁻¹, with the largest move of an atom taken as 0.1 Å, the first-order changes of length include 0.00 to +0.02 Å for La–O (2.39 to 2.41 Å long, and changing most at 2.39), −0.08 to +0.13 Å for Mn–Se (2.65 to 2.89 Å long, and changing most at 2.89) and −0.07 to +0.03 Å for La–Se (2.98 to 3.57 Å long, and changing most at 3.10).", "For the three strongest lines above 50 cm⁻¹ by the unsettled areas, the sites with at least 15% of the kinetic energy are: Se1 (58%) and Mn (24%) in the A1 line at 119 cm⁻¹; Se2 (46%) and La1 (26%) in the A1 line at 146 cm⁻¹; La1 (50%), Se1 (21%) and Se2 (16%) in the E1 line at 57 cm⁻¹. An element's sites are numbered in the structure's order.", "With a least direct gap of only 1.25 eV in PBEsol, the Raman strengths are rough, and in our test a gap of 1.2 eV gave ZnO the wrong strongest line. They grow fast as a gap narrows, so any error in the gap shows in them, and a laser of 2.33 eV that is near the real gap, or above it, gives other strengths, by resonance.", "Polar modes are given at their transverse frequencies, with only the Raman area that is scattered within about 15 cm⁻¹ of those. Their longitudinal and oblique waves scatter at other frequencies, up to 363 cm⁻¹, and are left out of the lines, the total and the shares.", "A separate calculation of its harmonic spectrum, by frozen waves, found no imaginary mode at its own wavevectors.", "The remaining notes are on the crystal's structure and ground state.", "Without a U, the gap in r²SCAN of a compound with moments on an open d shell can be several times too narrow."]}, "run_times": {"this_property": ["r²SCAN finite-difference Γ-point phonons with their ground state (24 atoms, 36 k-points, spin-polarised): 27 min on 16 vCPUs (AMD EPYC).", "PBEsol single point, 2 runs (24 atoms, 36 k-points, spin-polarised): 62 to 70 s each on 4 vCPUs (AMD EPYC).", "PBEsol single point (24 atoms, 96 k-points, spin-polarised): 28 s on 16 vCPUs (AMD EPYC).", "PBEsol DFPT Raman tensors and χ⁽²⁾ with their ground state (24 atoms, 36 k-points, 288-point k-mesh for the field's response in a reduced basis, spin-polarised): 2.4 h on 32 vCPUs (AMD EPYC).", "PBEsol DFPT permittivity and Born charges with their ground state (24 atoms, 36 k-points, further k-points of its own for the field's response, spin-polarised): 2.5 min on 16 vCPUs (AMD EPYC).", "PBEsol single point with band energies, 2 runs (24 atoms, 96 k-points, spin-polarised): 41 s (bands at 16 k-points) and 84 s (bands at 51 k-points) on 16 vCPUs (AMD EPYC).", "Together these used 85 vCPU-hours."]}}